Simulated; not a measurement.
{"formula": "Na4IrO4", "space_group": "I4/m", "property": "band gap and magnetic moments under pressure", "method": {"name": "r²SCAN, from cells of slightly less and more volume with the shape and atoms relaxed, at 0 K", "program": "dft", "known_error": "In our tests of r²SCAN on nine mostly stiff crystals without moments, the gap's dE/d ln V was on average 1.0 eV from the measured one and its dE/dP 7 meV per GPa, though a soft crystal's error per GPa can be many times that, and those tests say nothing of a magnet's slopes."}, "notes": ["The slopes leave out spin–orbit coupling, which can change them.", "The remaining notes are on the crystal's structure and ground state.", "With spin–orbit coupling a gap in r²SCAN is usually too narrow, so it needn't be nearer the real one than the gap without.", "The magnetic orders were compared without spin–orbit coupling, which is strong on Ir, and can change which is lowest.", "r²SCAN can choose the wrong magnetic order, or give one to a crystal that really has none."], "caution": "Some of these results are doubtful; see the notes after them.", "values": {"gap_slope_with_pressure_meV_per_GPa": -17.7, "gap_slope_with_log_volume_eV": 0.92, "least_direct_gap_slope_with_log_volume_eV": 0.97, "log_moment_slope_with_log_volume": 0.08, "hydrostatic_bulk_modulus_GPa": 52.2}, "structure": {"cell": {"a": 7.105, "c": 4.703}, "sites": [["Na", "8h", 0.1966, 0.4085, 0], ["Ir", "2a", 0, 0, 0], ["O", "8h", 0.0846, 0.7441, 0]], "relaxed_in": "r²SCAN", "starting_structure": "a calculated one from the Materials Project"}, "ground_state": {"method": "r²SCAN", "program": "dft", "energy_above_hull_meV_per_atom": 0, "band_gap_eV": 1.06, "band_gap_with_spin_orbit_eV": 0.96, "magnetic_order": "antiferromagnetic"}, "notes_on_the_results": {"notes": ["With 2% less and more volume (steps of 0.02 in ln V), and the shape and atoms relaxed, in the same magnetic order, the pressure changes by +1.12 and −0.97 GPa, which is a bulk modulus of 52.2 GPa. Each 1% of volume changes a by 0.38% and c by 0.23%.", "The r²SCAN gap changes by −19 meV when squeezed and by +18 meV when stretched, so dE/d ln V is 0.92 eV and dE/dP is −17.7 meV per GPa.", "The least direct gap changes by −20 meV when squeezed and by +19 meV when stretched, so its dE/d ln V is 0.97 eV and its dE/dP is −18.6 meV per GPa.", "The integral of the spin density's size, which is 0.35 μB per atom, changes by −0.17% when squeezed and by +0.16% when stretched, so d ln m/d ln V is 0.08.", "A slope of under 1 eV in the volume is within the method's error, so even its sign is unsure.", "The remaining notes are on the crystal's structure and ground state.", "Learned potentials relaxed some other structures of this formula and put them higher, and DFT didn't calculate them, so one may still be lower.", "Without a U, the gap in r²SCAN of a compound with moments on an open d shell can be several times too narrow."]}, "run_times": {"this_property": ["r²SCAN relaxation in a fixed cell, 7 runs (18 atoms, 160 k-points, spin-polarised): from 11 s (1 step) to 17 s (4 steps) on 16 vCPUs (AMD EPYC), summing to 96 s.", "r²SCAN single point with band energies, 3 runs (18 atoms, 160 k-points, bands at 35 k-points, spin-polarised): 10 to 11 s each on 16 vCPUs (AMD EPYC), summing to 31 s.", "Together these used 34 vCPU-minutes."]}}